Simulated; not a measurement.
{"formula": "CeGdGa2I2", "space_group": "P3m1", "property": "a calculation that gave no result", "of": {"calculation": "a sum over the Fermi surface"}, "method": {"name": "a sum over the Fermi surface, for the crystal as relaxed in r²SCAN+rVV10", "program": "dft"}, "notes": ["The remaining notes are on the crystal's structure and ground state.", "r²SCAN leaves the 4f electron of trivalent Ce at the Fermi level, which can make an insulator a metal. A partly filled 4f shell has several states in r²SCAN, and a calculation can end in one that is up to 0.1 eV per atom above the lowest.", "Without a U, r²SCAN+rVV10 can turn an insulating oxide or halide with moments into a metal.", "r²SCAN+rVV10 can give a metal moments that are too large, or that the real one lacks, and can choose the wrong order."], "structure": {"cell": {"a": 4.239, "c": 11.654}, "sites": [["Ce", "1a", 0, 0, 0], ["Gd", "1a", 0, 0, 0.3547], ["Ga", "1b", "1/3", "2/3", 0.1543], ["Ga", "1c", "2/3", "1/3", 0.2083], ["I", "1b", "1/3", "2/3", 0.5261], ["I", "1c", "2/3", "1/3", 0.8181]], "relaxed_in": "r²SCAN+rVV10", "starting_structure": "a calculated one from the Open Quantum Materials Database"}, "ground_state": {"method": "r²SCAN+rVV10", "program": "dft", "energy_above_hull_meV_per_atom": 1, "magnetic_order": "antiferromagnetic"}, "notes_on_the_results": {"notes": ["The electrons settled in another state when the bands were calculated.", "The remaining notes are on the crystal's structure and ground state.", "Spin–orbit coupling takes the ground state's density of states at the Fermi level from 0.07 to 0.00 per eV per atom."]}, "run_times": {"this_calculation": ["r²SCAN+rVV10 single point with band energies, 5 runs (12 atoms, 120 k-points, spin-polarised): from 2.8 min (bands at 64 k-points) to 17 min (bands at 156 k-points) on 16 vCPUs, summing to 44 min.", "r²SCAN+rVV10 single point with band energies, 2 runs (12 atoms, 120 k-points, bands at 156 k-points, spin-polarised): 2.9 to 7.8 min each on 32 vCPUs (AMD EPYC).", "BoltzTraP2, band interpolation and Boltzmann transport (12 atoms, 12 bands, 64 irreducible k-points): 3 s on 4 vCPUs (AMD EPYC).", "Together these used 17 vCPU-hours."]}}